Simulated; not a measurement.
{"formula": "DyRh3B", "space_group": "Pm-3m", "property": "magnetic ground state among collinear orders", "method": {"name": "r²SCAN", "program": "our DFT code", "known_error": "On metals with no moment on V to Ni or in an f shell in our tests, it told rightly whether a magnet has a net moment or is an antiferromagnet in 4 of 7, gave moments to 7 of 18 that have no magnetic order, and made weak magnets' moments several times too large. Its competing phases and elements may have used one too. Put on one zero, their energies agreed within 0.13 meV per atom in nine of ten, but about one magnetic run in fifty ended in another state."}, "notes": ["The moments are spins alone, and a site's is that within a sphere whose radius is about 0.4 of its atom's shortest bond.", "The polarisation is averaged over about 0.1 eV.", "Dy is calculated as trivalent, with its 4f electrons held in the core, so their moment and levels are left out. Its PAW file is pslibrary's, regenerated with an added f projector that was set by agreement with VASP."], "caution": "Some of these results are doubtful; see the notes after them.", "structure": {"cell": {"a": 4.167}, "sites": [["Dy", "1a", 0, 0, 0], ["Rh", "3c", 0, 0.5, 0.5], ["B", "1b", 0.5, 0.5, 0.5]], "relaxed_in": "r²SCAN", "starting_structure": "a measured one from the Crystallography Open Database"}, "values": {"magnetic_order_without_4f_moments": "ferromagnetic", "kind_of_order_is_decided_in_this_method": false, "net_moment_without_4f_moments_μB_per_formula_unit": 0.51, "magnetisation_without_4f_moments_T": 0.083, "site_moments_without_4f_moments_μB": {"Rh": 0.18}, "spin_polarisation_at_fermi_level_percent_without_4f_moments": 2, "list_of_orders": [{"order": "parallel spins", "energy_meV_per_magnetic_atom": 0}, {"order": "no moments", "energy_meV_per_magnetic_atom": 1.7}]}, "ground_state": {"method": "r²SCAN", "program": "our DFT code", "energy_above_hull_meV_per_atom": 0}, "notes_on_the_results": {"notes": ["By their coarse meshes of k-points, the list's energies can be several meV off.", "The magnetic order is undecided, since the lowest states are too close to rank with confidence. One of them has no moments, and the values are for another. DFT often gives a metal weak moments, outside its 4f shells, that the real one lacks, so this one's may not be real.", "This is the lowest state found from six collinear starts. The list's distances and energies, per Rh, are from rougher runs with fewer k-points, on the structure relaxed from parallel spins. With the full k-points, and relaxed only where that promised a gain, the best other state lies 2.0 meV per Rh higher."]}}